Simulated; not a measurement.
{"formula": "MgAu2Zn", "space_group": "P4/mmm", "property": "plasma frequency and Fermi velocity", "method": {"name": "r²SCAN", "program": "The DFT code and BoltzTraP2 26.3.1", "known_error": "In our tests on 28 metals, its plasma frequencies missed the measured ones by 13% in the median and were mostly too high, most of all in the magnets Fe and FeSn, at 1.7 and 2.6 times the measured."}, "notes": ["BoltzTraP2 interpolated the bands from 288 irreducible k-points. The sums over the Fermi surface are at 300 K, without spin–orbit coupling. The plasma frequency is Drude's, unscreened. All electrons are taken to have one mean free path λ, which isn't calculated. Correlations that make electrons heavier are left out."], "caution": "The crystal's structure or ground state is in some doubt; see the notes after the results.", "structure": {"cell": {"a": 3.238, "c": 6.297}, "sites": [["Mg", "1a", 0, 0, 0], ["Au", "2h", 0.5, 0.5, 0.2608], ["Zn", "1b", 0, 0, 0.5]], "relaxed_in": "r²SCAN", "starting_structure": "a calculated one from the Open Quantum Materials Database"}, "values": {"plasma_frequency_eV": 8.54, "rms_fermi_velocity_1e5_m_per_s": 14.1, "resistivity_times_mean_free_path_1e-16_ohm_m2": 9.67, "lowest_plasma_frequency_eV": 8.41, "highest_plasma_frequency_eV": 8.61, "resistivity_times_mean_free_path_along_best_axis_1e-16_ohm_m2": 9.6, "resistivity_times_mean_free_path_along_worst_axis_1e-16_ohm_m2": 9.83}, "ground_state": {"method": "r²SCAN", "program": "dft", "energy_above_hull_meV_per_atom": 6, "magnetic_order": "none"}, "notes_on_the_results": {"notes": ["The plasma frequency is 8.61 eV in the ab plane and 8.41 along c, with a root mean square of 8.54. On their own k-mesh, these sums have 0.23 states per eV and atom at the Fermi level.", "The resistivity times λ is 9.60 × 10⁻¹⁶ Ω m² in the ab plane and 9.83 along c, with a harmonic mean of 9.67.", "The remaining notes are on the crystal's structure and ground state.", "The crystal lies 6 meV per atom above another structure of this formula, one from OQMD in space group P6_3/mmc."]}, "run_times": {"this_property": ["r²SCAN single point with band energies, 3 runs (4 atoms, 648 k-points): from 6 s (bands at 108 k-points) to 10 s (bands at 320 k-points) on 4 vCPUs (AMD EPYC), summing to 26 s.", "BoltzTraP2, band interpolation and Boltzmann transport, 2 runs (4 atoms, 5 bands): 8 s (108 irreducible k-points) and 10 s (288 irreducible k-points) on 4 vCPUs (AMD EPYC).", "Together these used 2.9 vCPU-minutes."]}}